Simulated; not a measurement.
{"formula": "Na2Co(HPO3)2", "space_group": "P2_12_12_1", "property": "dielectric response", "method": {"name": "r²SCAN+U (U = 2.3 eV on Co) finite displacements for the vibrations and the Born charges, by forces and Berry phases, and HSE06 perturbation theory for the electronic permittivity, at 0 K, in its magnetic order", "program": "dft", "known_error": "In our tests of this method on magnetic insulators in which HSE06 gave a value, most of them with a U, the electronic permittivity was typically 5% from the measured one (12 crystals, whose mean errors reached 10%), and the static one typically 7% (15, many measured at room temperature, whose mean errors reached 21%), but no tested crystal was molecular or hydrogen-bonded."}, "notes": ["Perturbation theory here doesn't take r²SCAN with spin, so the electronic permittivity is HSE06's, on the same structure.", "Harmonic stretches of bonds to H lie several per cent above the real ones.", "Any group that turns in the real crystal, and would add to the static permittivity, is held here in one orientation.", "The indices and the reflectance, at normal incidence, hold well below the gap and above the vibrations, and the polarisability is by Clausius and Mossotti's relation. A single permittivity is a mean over directions, and the single index and the reflectance follow from the mean electronic permittivity. The principal indices are listed lowest first, and the birefringence is their spread.", "Tensors have x along a and y in the plane of a and b, and a Born tensor is that of the atom at its site's listed position, with a row for each direction of the field. An element's sites are numbered in the structure's order.", "The listed frequencies are harmonic, at Γ and transverse, with each degenerate set given once. Stability away from Γ wasn't calculated.", "The static permittivity is for a cell that keeps its shape, so it leaves out any part from a piezoelectric strain.", "The remaining notes are on the crystal's structure and ground state.", "In our tests on oxides, the gap in r²SCAN with a U missed measured ones by 0.5 eV on average, and was about as often too wide as too narrow.", "r²SCAN+U can choose the wrong magnetic order, or give one to a crystal that really has none.", "With a U, an order of the d orbitals can distort a crystal far more than it really does."], "caution": "The crystal's structure or ground state is in some doubt; see the notes after the results.", "values": {"static_permittivity": 7.02, "electronic_permittivity": 2.56, "ionic_permittivity": 4.45, "refractive_index": 1.6, "principal_refractive_indices": [1.589, 1.594, 1.621], "birefringence": 0.032, "reflectance_below_the_gap": 0.053, "electronic_polarisability_Å3_per_formula_unit": 12.1, "static_permittivity_tensor": [[9.48, 0, 0], [0, 6.65, 0], [0, 0, 4.92]], "electronic_permittivity_tensor": [[2.63, 0, 0], [0, 2.54, 0], [0, 0, 2.52]], "born_charges_e": [{"site": "Na1", "mean": 1.15, "tensor": [[1.13, 0.02, -0.01], [0, 1.14, -0.18], [0, -0.1, 1.18]]}, {"site": "Na2", "mean": 1.11, "tensor": [[1.11, -0.02, 0], [-0.01, 1.15, 0.15], [0.01, 0.16, 1.06]]}, {"site": "Co", "mean": 2.29, "tensor": [[2.54, 0.08, 0.08], [0.02, 2.24, -0.19], [0, -0.3, 2.1]]}, {"site": "H1", "mean": -0.24, "tensor": [[-0.22, 0, 0.01], [0, -0.3, 0.03], [0, 0.02, -0.21]]}, {"site": "H2", "mean": -0.32, "tensor": [[-0.25, -0.01, -0.01], [0, -0.23, 0.02], [-0.02, 0.08, -0.5]]}, {"site": "P1", "mean": 2.9, "tensor": [[3.22, 0.07, 0.12], [-0.05, 3.4, -0.23], [0.01, 0.29, 2.08]]}, {"site": "P2", "mean": 2.76, "tensor": [[3.38, 0.01, -0.02], [0.01, 2.05, 0.58], [0.05, 0.65, 2.83]]}, {"site": "O1", "mean": -1.57, "tensor": [[-2.19, -0.38, -0.45], [-0.31, -1.24, -0.14], [-0.4, -0.18, -1.29]]}, {"site": "O2", "mean": -1.64, "tensor": [[-2.22, -0.51, 0.42], [-0.55, -1.41, 0.14], [0.42, 0.2, -1.3]]}, {"site": "O3", "mean": -1.56, "tensor": [[-2.15, 0.41, -0.49], [0.33, -1.26, 0.18], [-0.43, 0.23, -1.28]]}, {"site": "O4", "mean": -1.63, "tensor": [[-2.03, -0.58, 0.48], [-0.56, -1.55, 0.2], [0.46, 0.26, -1.32]]}, {"site": "O5", "mean": -1.56, "tensor": [[-1.17, -0.02, 0.03], [-0.01, -1.36, 0.43], [0.04, 0.51, -2.16]]}, {"site": "O6", "mean": -1.67, "tensor": [[-1.16, 0.06, 0.03], [0.1, -2.64, -0.2], [0.01, 0.07, -1.2]]}], "infrared_active_frequencies_cm-1": [37, 38, 59, 59, 77, 82, 98, 101, 104, 106, 112, 114, 116, 125, 138, 141, 143, 145, 152, 154, 154, 162, 166, 170, 171, 174, 176, 181, 187, 189, 189, 192, 203, 206, 209, 210, 211, 217, 221, 221, 233, 234, 240, 241, 248, 249, 250, 254, 259, 260, 263, 264, 266, 268, 274, 287, 305, 314, 334, 351, 450, 452, 459, 459, 463, 467, 468, 470, 475, 494, 495, 498, 572, 576, 606, 617, 623, 623, 986, 988, 990, 993, 1000, 1002, 1020, 1021, 1021, 1022, 1022, 1023, 1027, 1028, 1028, 1058, 1060, 1064, 1064, 1064, 1065, 1070, 1077, 1078, 1084, 1096, 1100, 1140, 1160, 1168, 2414, 2418, 2424, 2507, 2510, 2510], "permittivity_that_each_adds": [0.0, 0.16, 0.01, 0.01, 0.2, 0.0, 0.01, 0.16, 0.99, 0.0, 0.0, 0.07, 0.0, 0.03, 0.0, 0.01, 0.0, 0.01, 0.0, 0.0, 0.05, 0.01, 0.06, 0.01, 0.13, 0.01, 0.02, 0.02, 0.08, 0.02, 0.0, 0.01, 0.02, 0.13, 0.12, 0.0, 0.06, 0.0, 0.05, 0.02, 0.21, 0.0, 0.01, 0.27, 0.14, 0.2, 0.0, 0.09, 0.06, 0.05, 0.09, 0.06, 0.02, 0.0, 0.03, 0.0, 0.08, 0.0, 0.03, 0.0, 0.0, 0.0, 0.01, 0.0, 0.0, 0.01, 0.0, 0.0, 0.0, 0.01, 0.01, 0.0, 0.11, 0.01, 0.0, 0.0, 0.0, 0.04, 0.01, 0.01, 0.01, 0.0, 0.0, 0.0, 0.0, 0.0, 0.0, 0.0, 0.0, 0.01, 0.0, 0.01, 0.0, 0.03, 0.0, 0.0, 0.0, 0.01, 0.0, 0.08, 0.0, 0.13, 0.0, 0.01, 0.04, 0.0, 0.02, 0.01, 0.01, 0.0, 0.0, 0.0, 0.0, 0.0], "other_optical_frequencies_cm-1": [57, 62, 73, 93, 107, 122, 142, 159, 163, 176, 181, 193, 205, 215, 218, 232, 249, 261, 265, 299, 306, 450, 461, 469, 490, 578, 618, 994, 1004, 1022, 1023, 1027, 1059, 1063, 1065, 1079, 1093, 2422, 2507], "highest_polar_longitudinal_frequency_cm-1": 2513}, "structure": {"cell": {"a": 5.398, "b": 9.114, "c": 12.054}, "sites": [["Na", "4a", 0.2294, 0.0252, 0.4043], ["Na", "4a", 0.2472, 0.4236, 0.2815], ["Co", "4a", 0.2452, 0.1152, 0.1616], ["H", "4a", 0.2408, 0.753, 0.4213], ["H", "4a", 0.2491, 0.7626, 0.0676], ["P", "4a", 0.2348, 0.2501, 0.6838], ["P", "4a", 0.2454, 0.6237, 0.4839], ["O", "4a", 0.0088, 0.5392, 0.4559], ["O", "4a", 0.0178, 0.8203, 0.7943], ["O", "4a", 0.0271, 0.4624, 0.9451], ["O", "4a", 0.0477, 0.6529, 0.2183], ["O", "4a", 0.2403, 0.3305, 0.1055], ["O", "4a", 0.2467, 0.9044, 0.2323]], "relaxed_in": "r²SCAN+U (U = 2.3 eV on Co)", "starting_structure": "a measured one from the Crystallography Open Database"}, "ground_state": {"method": "r²SCAN+U", "program": "dft", "energy_above_hull_meV_per_atom": 12, "magnetic_order": "antiferromagnetic"}, "notes_on_the_results": {"notes": ["Of the 4.45 that the ions add to the mean permittivity, 0.99 comes from the vibration at 104 cm⁻¹ (kinetic energy 73% Na and 24% O). The lowest vibration that adds 0.1 or more is at 38 cm⁻¹ (81% O and 15% Na), and adds 0.16. The polar vibrations' mean frequency, weighted by what each adds and taken over inverse squares, is 120 cm⁻¹.", "The lowest optical vibration's kinetic energy is 81% O and 14% Na, and the highest one's 97% H.", "A comparison in PBEsol, with a U of 3.32 eV on Co, on the crystal relaxed again, gave no result. One of its runs stopped before its end. That relaxation, and any run in PBEsol with phonons or Berry phases, count in this record's times, but not in its values.", "The remaining notes are on the crystal's structure and ground state.", "The crystal's relaxation began in space group Pnma with 52 atoms in the primitive cell, and didn't keep that symmetry.", "The lowest calculated mixture of competing phases rests on the fitted energy of Co, with which that metal's compounds are usually off by 0.1 eV for each of its atoms, and seldom by over 0.3. Alloys and other metal-rich compounds of Co are left out in r²SCAN+U, and one of them might lower the mixture."]}, "run_times": {"this_property": ["r²SCAN+U finite-difference Γ-point phonons with their ground state (52 atoms, 24 k-points, spin-polarised): 3.6 h on 16 vCPUs (Intel Xeon).", "r²SCAN+U single point with Berry-phase polarisation, 79 runs (52 atoms, 30 k-points, spin-polarised): 35 s to 2.6 min each on 16 vCPUs (Intel Xeon), summing to 1.9 h.", "HSE06 single point (52 atoms, 4 k-points, spin-polarised): 21 min on 16 vCPUs (Intel Xeon).", "HSE06 DFPT permittivity and Born charges with their ground state (52 atoms, 4 k-points, further k-points of its own for the field's response, spin-polarised): 15 min on 32 vCPUs (Intel Xeon).", "PBEsol+U single point, 3 runs (52 atoms, spin-polarised): from 45 s (24 k-points) to 88 s (60 k-points) on 16 vCPUs (Intel Xeon), summing to 3.0 min.", "PBEsol+U search for the lowest filling of the orbitals (52 atoms, 4 k-points, spin-polarised, light settings): 21 min on 4 vCPUs (Intel Xeon).", "PBEsol+U relaxation (52 atoms, 24 k-points, spin-polarised, 6 steps): 1.9 min on 16 vCPUs (Intel Xeon).", "PBEsol+U single point with band energies, 2 runs (52 atoms, 60 k-points, spin-polarised): 2.5 min (bands at 54 k-points) and 3.2 min (bands at 47 k-points) on 16 vCPUs (Intel Xeon).", "PBEsol+U DFPT Γ-point phonons, permittivity and Born charges with their ground state, unfinished (52 atoms, 24 k-points, spin-polarised): 2.1 h on 16 vCPUs (Intel Xeon).", "Together these used 139 vCPU-hours."]}}